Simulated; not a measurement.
{"formula": "Cm2TeI2", "space_group": "R-3m", "property": "electric field gradients and quadrupole couplings", "method": {"name": "r²SCAN+rVV10", "program": "dft", "known_error": "In our tests on 74 crystals, none a known magnet or with a U, 83 quadrupole couplings lay typically 10% from the measured ones, but small ones can be far off, and in four salts with nearly degenerate d orbitals Fe's Mössbauer splittings were mostly 1.6 to 3 times too large."}, "notes": ["The gradients are for atoms at rest. Vzz is the tensor's principal value of largest size. A coupling is the size of eQVzz/h, for the isotope's tabulated quadrupole moment Q (Stone, IAEA, INDC(NDS)-0833, 2021).", "Spin–orbit coupling is left out, which can move the gradients at and beside Cm, Te and I. In our tests it moved some heavy elements' by next to nothing, and Bi's in Bi₂Se₃ by over half.", "The gradients are those of the magnetic state, whose order, uneven filling of the orbitals or slight distortion can give a site a gradient or an asymmetry that the structure's symmetry forbids. Where it makes a site's atoms differ, the largest is given. An NQR line leaves out the hyperfine field of that order, which would split it.", "The remaining notes are on the crystal's structure and ground state.", "Nearly all the compounds of Cm from which the hull is built are copies of like elements' compounds, so a missing competing phase is likelier than usual.", "Without a U, r²SCAN+rVV10 can turn an insulating oxide or halide with moments into a metal."], "caution": "Some of these results are doubtful; see the notes after them.", "structure": {"cell": {"a": 4.357, "c": 32.071}, "sites": [["Cm", "6c", 0, 0, 0.3867], ["Te", "3a", 0, 0, 0], ["I", "6c", 0, 0, 0.2189]], "relaxed_in": "r²SCAN+rVV10", "starting_structure": "a calculated one, made by putting other elements into a structure from the Materials Project or the Crystallography Open Database, with its cell estimated from like compounds, by learned potentials and a fit to DFT's volumes"}, "values": {"sites": {"Cm": {"Vzz_1e21_V_per_m2": null}, "Te": {"Vzz_1e21_V_per_m2": 1.75, "asymmetry": 0.02}, "I": {"Vzz_1e21_V_per_m2": 0.95, "asymmetry": 0.31, "Vzz_axis": "at 49° to its shortest bond (to Cm)", "isotope": "127I", "quadrupole_coupling_size_MHz": 15.8, "highest_NQR_line_MHz": 4.65}}}, "ground_state": {"method": "r²SCAN+rVV10", "program": "dft", "energy_above_hull_meV_per_atom": 23, "magnetic_order": "antiferromagnetic"}, "notes_on_the_results": {"notes": ["In 10²¹ V/m², Vzz comes out as +2.39 (asymmetry 0.27) at Cm. That isn't given as a value, since the f shell may be partly filled, and this calculation can't be relied on for which of its orbitals are filled.", "By Löwdin's projections, I's p orbital along the axis of Vzz holds 1.73 electrons, and the two across it 1.74 each on average. These counts move charge from anions to cations, so they compare only between sites with like neighbours, and to about 0.03 electron. In our tests an imbalance of under 0.2 electron followed the gradient poorly.", "At Te, a coarser mesh of k-points may change the gradient by up to a quarter, or by 0.04 × 10²¹ V/m² where it is small.", "The remaining notes are on the crystal's structure and ground state.", "In its magnetic order, a distortion strains the crystal by up to 0.8% and shifts atoms by up to 0.01 Å, which is averaged out in the structure that is given.", "r²SCAN+rVV10 can choose the wrong magnetic order in a metal."]}, "run_times": {"this_property": ["r²SCAN+rVV10 single point with electric field gradients, 2 runs (10 atoms, spin-polarised): 1.9 min (560 k-points) and 4.2 min (1,144 k-points) on 16 vCPUs (Intel Xeon).", "r²SCAN+rVV10 single point (10 atoms, 280 k-points, spin-polarised): 70 s on 16 vCPUs (Intel Xeon).", "Together these used 1.9 vCPU-hours."]}}